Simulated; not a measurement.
{"formula": "Rb2NaHoF6", "space_group": "I4/m", "property": "point defect", "of": {"defect": "interstitial H"}, "method": {"name": "r²SCAN supercell at one k-point, searched from several starting structures in PBEsol, corrected for its size, and set against HSE06's band edges", "program": "VASP 6.6.1, with our DFT code for the band edges and the permittivity, and pydefect 0.10.1 for the correction", "known_error": "Hydrogen's levels were 0.07 eV from measured ones on average in eight semiconductors, though in wide gaps it came out deep where a shallow state is also seen; formation energies were 0.5 eV off for Schottky and Frenkel pairs, nearly all in halides, and a like calculation of neutral oxygen vacancies was 0.8 eV off."}, "notes": ["Charges from +1 to −1 were calculated, in a supercell of 60 atoms whose images lie 10.8 Å apart. There, at one mean-value k-point, away from Γ, VASP relaxed eleven defect structures with PBEsol, and then, with r²SCAN, the best at each charge that the defect held. A relaxation stops, often at its first step in the second functional, once it is predicted to gain under 4 meV more in the first or 8 meV in the second, and that gain is counted. One that runs out of steps may have up to 50 meV left. The size correction (after Kumagai and Oba) uses a static permittivity of 8.1 to 9.1 by axis.", "Aligned by the mean electrostatic potential, HSE06's valence-band top lies 1.04 eV below r²SCAN's, and its conduction-band bottom 0.18 eV above r²SCAN's, whose gap is 7.67 eV with the supercell's settings. The 4f electrons of Ho are held in the core, so any band edge, level or trapping that they would bring is left out. Unless it is said below, a deep level stays put while those edges move, so its depth changes by that edge's shift.", "Only its likeliest places were calculated, so a lower one may have been missed. Only the nearest neighbours are listed, so longer bonds may be left out. HSE06 often makes so wide a gap too narrow, by a few tenths of an eV or, in the widest, by over 2 eV, so levels may lie further from one edge or both than is given, and one just inside the true gap may be missed. The edges' error also passes into the formation energies of charged states, and of those with a shallow or localised carrier.", "The remaining notes are on the crystal's structure and ground state.", "Ho is calculated as trivalent, with its 4f electrons held in the core, so their moment and levels are left out. Its PAW file is pslibrary's, regenerated with an added f projector that was set by agreement with VASP.", "The gap in r²SCAN is usually too narrow, but the 4f levels that are left out, above all Pr's and Tb's, can really lie inside a wide gap, and make the real one narrower still."], "values": {"host_band_gap_eV": 8.89, "stable_charges": [1, -1], "transition_levels": [{"charges": "+1/-1", "above_valence_band_eV": 6.16, "below_conduction_band_eV": 2.73}], "formation_energy_with_fermi_level_at_valence_band_top_eV": {"+1": -3.49, "0": 3.4, "-1": 8.83}, "formation_energy_with_fermi_level_in_mid_gap_eV": 0.96, "growth_for_these_energies": {"favours_the_defect": "most", "chemical_potentials_from_elements_at_0_K_eV": {"H": -0.71}, "in_equilibrium_with": ["H₂ gas at 1000 K and 1 bar"]}}, "structure": {"cell": {"a": 6.21, "c": 8.842}, "sites": [["Rb", "4d", 0, 0.5, 0.25], ["Na", "2a", 0, 0, 0], ["Ho", "2b", 0, 0, 0.5], ["F", "4e", 0, 0, 0.2569], ["F", "8h", 0.2311, 0.2824, 0]], "relaxed_in": "r²SCAN", "starting_structure": "a calculated one from the Materials Project"}, "ground_state": {"method": "r²SCAN", "program": "our DFT code", "energy_above_hull_meV_per_atom": 0, "magnetic_order_without_4f_moments": "none"}, "notes_on_the_results": {"notes": ["The level (+1/−1) takes more than one electron at once (negative U), and there the charge 0 lies 0.73 eV higher.", "At a charge of +1, it has 2 F at 1.10 to 1.18 Å. At a charge of −1, it has 1 Ho at 2.17 Å, 2 F at 2.47 to 2.53 Å and 2 Rb at 2.60 Å, and one F atom has moved 0.9 Å away from it.", "H₂ is taken as no richer than at 1000 K and 1 bar, and all else is at 0 K. Steam and hydrogen's other gaseous compounds are counted only as solids at 0 K, so in a crystal that hydrogen reduces easily the true formation energy is higher. With the Fermi level less than 3.49 eV above the valence-band top, or less than 0.06 eV below the conduction-band bottom, its energy is below zero, so it would form until it had pushed the Fermi level back."]}, "run_times": {"this_property": ["Our DFT code, r²SCAN single point (10 atoms, 4×4×4 k-mesh): 11 s on 4 vCPUs (Intel Xeon).", "Our DFT code, HSE06 single point with band energies (10 atoms, 3×3×3 k-mesh, bands at 3 k-points): 26 s on 16 vCPUs (Intel Xeon).", "Our DFT code, r²SCAN single point with band energies (10 atoms, 5×5×5 k-mesh, bands at 4 k-points): 11 s on 4 vCPUs (Intel Xeon).", "Our DFT code, r²SCAN DFPT Γ-point phonons, permittivity and Born charges with their ground state (10 atoms, 4×4×4 k-mesh): 1.8 min on 16 vCPUs (AMD EPYC).", "pydefect, finite-size charge corrections, 11 runs: 2 s each on 4 vCPUs (Intel Xeon), summing to 22 s.", "Its runs, timed or not, include those on the perfect crystal, and any on an element, but not those behind its hull of competing phases."]}}